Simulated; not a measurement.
{"formula": "Cs4RhO4", "space_group": "I4/m", "property": "magnetic ground state among collinear orders", "method": {"name": "r²SCAN+rVV10", "program": "dft", "known_error": "On insulators without a U in our tests, it told rightly whether a magnet has a net moment or is an antiferromagnet in 124 of 135, missed measured ordered moments by 0.4 μB on average, and gave an order to 9 of 22 that really have none. Its competing phases and elements may have used any of our builds. Put on one zero, their energies agreed within 0.13 meV per atom in nine of ten, but about one magnetic run in fifty ended in another state."}, "notes": ["The moments are spins alone, and a site's is that within a sphere whose radius is about 0.4 of its atom's shortest bond. That holds only a third to three quarters of a 4d or 5d ion's spin.", "Without a U, the gap in r²SCAN+rVV10 of a compound with moments on an open d shell can be several times too narrow."], "caution": "Some of these results are doubtful; see the notes after them.", "structure": {"cell": {"a": 8.584, "c": 5.804}, "sites": [["Cs", "8h", 0.2038, 0.3988, 0], ["Rh", "2a", 0, 0, 0], ["O", "8h", 0.0679, 0.7874, 0]], "relaxed_in": "r²SCAN+rVV10", "starting_structure": "a calculated one from the Alexandria database"}, "values": {"magnetic_order": "antiferromagnetic", "kind_of_order_is_decided_in_this_method": true, "net_moment_μB_per_formula_unit": 0.0, "site_moments_μB": {"Rh": [1.33, -1.33], "O": [0.29, -0.29]}, "list_of_orders": [{"order": "the ground state's order (spins opposed in all of the Rh–Rh pairs at 5.80 Å and half at 6.73 Å)", "energy_meV_per_magnetic_atom": -13.1}, {"order": "parallel spins", "energy_meV_per_magnetic_atom": 0}, {"order": "spins opposed in none of the Rh–Rh pairs at 5.80 Å and half at 6.73 Å", "energy_meV_per_magnetic_atom": 0.1}, {"order": "spins opposed in none of the Rh–Rh pairs at 5.80 Å and all at 6.73 Å", "energy_meV_per_magnetic_atom": 0.3}]}, "ground_state": {"method": "r²SCAN+rVV10", "program": "dft", "energy_above_hull_meV_per_atom": 8}, "notes_on_the_results": {"notes": ["By their coarse meshes of k-points, the list's energies can be several meV off.", "The crystal lies 8 meV per atom above another structure of this formula, one built by analogy with a form of Cs₄IrO₄, in space group C2/m.", "Spins are opposed in all of the Rh–Rh pairs at 5.80 Å and in half at 6.73 Å. The spins form alternating (101) layers, 4.8 Å apart.", "This is the lowest state found from five collinear starts. The list's distances and energies, per Rh, are from rougher runs with fewer k-points, on the structure relaxed from parallel spins. With the full k-points, and relaxed only where that promised a gain, this state lies 13.1 meV per Rh below parallel spins. Relaxing this order promised next to no gain, so its structure is the one to which the parallel start relaxed. The list leaves out the state without moments, which lies at +863.", "The ground state leaves out spin–orbit coupling, which is strong on Rh, and can change or remove the moments, and with them the order and any gap."]}}